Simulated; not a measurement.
{"formula": "CaMn2PuO6", "space_group": "Cm", "property": "magnetic ground state among collinear orders", "method": {"name": "r²SCAN+U (U = 1.7 eV on Mn and 1 eV on Pu)", "program": "dft", "known_error": "On oxides and halides with a U in our tests, it told rightly whether a magnet has a net moment or is an antiferromagnet in 158 of 184, missed measured ordered moments by 0.3 μB on average, and gave an order to 10 of 11 that really have none."}, "notes": ["The moments are spins alone, and a site's is that within a sphere whose radius is about 0.4 of its atom's shortest bond.", "A label such as O3 counts that element's sites, in the structure's order.", "The values with spin–orbit coupling rest on a further run, with no atom moved and the spins started along c. All the others leave it out. A small change in an actinide's spin doesn't show that the coupling matters little.", "The polarisation is averaged over about 0.1 eV.", "The moments on plutonium are the spins alone, without the orbital moment, which opposes the spin and is usually as large or larger. The real moments on plutonium, and their order, may be quite different, or they may vanish. With five 5f electrons plutonium's real moment is about 1 μB at most, and with six it is zero, so a larger spin here doesn't mean a larger real moment."], "caution": "Some of these results are doubtful; see the notes after them.", "structure": {"cell": {"a": 7.658, "b": 7.644, "c": 5.384, "beta": 134.63}, "sites": [["Ca", "2a", 0, 0, 0], ["Mn", "4b", 0.0113, 0.2507, 0.5115], ["Pu", "2a", 0.5265, 0, 0.032], ["O", "2a", 0.1075, 0, 0.609], ["O", "2a", 0.426, 0, 0.4158], ["O", "4b", 0.2561, 0.3016, 0.0112], ["O", "4b", 0.2575, 0.3001, 0.5036]], "relaxed_in": "r²SCAN+U (U = 1.7 eV on Mn and 1 eV on Pu)", "starting_structure": "a calculated one from the Alexandria database"}, "values": {"magnetic_order": "ferromagnetic", "kind_of_order_is_decided_in_this_method": false, "net_moment_μB_per_formula_unit": 12.0, "magnetisation_T": 1.25, "site_moments_μB": {"Mn": 3.3, "Pu": 4.05, "O3": -0.03, "O1": -0.04, "O2": -0.04}, "spin_polarisation_at_fermi_level_percent": 100, "whole_band_gap_of_the_insulating_spin_eV": 4.07, "with_spin_orbit": {"sizes_of_spin_moments_μB": {"Mn": 3.32, "Pu": 3.84}, "net_spin_moment_μB_per_formula_unit": 11.84}, "without_it_on_the_same_k_points": {"sizes_of_spin_moments_μB": {"Mn": 3.31, "Pu": 4.05}, "net_spin_moment_μB_per_formula_unit": 12.0}, "list_of_orders": [{"order": "parallel spins", "energy_meV_per_magnetic_atom": 0}, {"order": "Mn opposed to Pu (spins opposed in all of the Mn–Pu pairs at 3.25 Å, all at 3.33 Å, none of the Mn–Mn pairs at 3.82 Å and none of the Pu–Pu pairs at 5.35 Å)", "energy_meV_per_magnetic_atom": 7.2}, {"order": "spins opposed in half of the Mn–Pu pairs at 3.25 Å, half at 3.33 Å, 1/3 of the Mn–Mn pairs at 3.82 Å and 2/3 of the Pu–Pu pairs at 5.35 Å", "energy_meV_per_magnetic_atom": 61}]}, "ground_state": {"method": "r²SCAN+U", "program": "dft", "energy_above_hull_meV_per_atom": 97}, "notes_on_the_results": {"notes": ["By their coarse meshes of k-points, the list's energies can be several meV off.", "The crystal's relaxation moved far from the starting structure.", "The crystal's relaxation began in space group R3 with 10 atoms in the primitive cell, and didn't keep that symmetry.", "The magnetic order is undecided, since the states that were compared may fill their orbitals differently. The values are for the one that ends lowest. The pairs that O bridges at over 140° are Mn–O–Mn at 3.81 Å (152°) and 3.83 Å (149 to 157°); and Pu–O–Pu at 5.38 Å (157°).", "This is the lowest state found from 22 collinear starts. The list's distances and energies, per Mn or Pu atom, are from rougher runs with fewer k-points, on the structure relaxed from parallel spins. The list leaves out further states, from +83 up.", "The electrons with a U may settle in several states, and this is the lowest that a search found in this cell. The orbitals with a U have less symmetry than the starting structure, and the atoms were free to follow. An order of f orbitals can distort a crystal far more here than it really does. A second search, in the final magnetic order, lowered the energy by 7 meV per atom, so the magnetic orders were ranked with other orbitals, and the ranking is in doubt.", "It is a half-metal, with its gap in the minority spin.", "The crystal comes out as a metal with its U, which suits insulators: a U favours moments, and an order of charges or orbitals that would open a gap can be missed."]}}